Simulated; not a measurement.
{"formula": "Ag2NiF4", "space_group": "Pbam", "property": "refractive index and optical absorption", "method": {"name": "r²SCAN+U by independent particles, moved to HSE06's gap, without excitons, local fields, phonons or spin–orbit coupling", "program": "dft", "known_error": "We have no test on magnets, and in our tests on 54 other crystals with direct gaps over 1.2 eV, it missed the refractive index measured below the gap by 3% on average."}, "notes": ["In a magnet one shift for all transitions is crude, and those within an ion's own shell, which colour many such crystals, are missing.", "The onsets share the error of HSE06's gap. In our tests on 44 magnetic insulators of 3d metals, HSE06 missed the measured gap, mostly an edge of absorption, by 0.7 eV on average, and was usually too wide.", "The remaining notes are on the crystal's structure and ground state.", "In our tests on five chlorides and bromides, the gap in r²SCAN with a U was up to 1.5 eV too narrow. We have tested no fluoride, whose gap may be several eV too narrow.", "r²SCAN+U can choose the wrong magnetic order, or give one to a crystal that really has none."], "caution": "The crystal's structure or ground state is in some doubt; see the notes after the results.", "structure": {"cell": {"a": 6.213, "b": 9.48, "c": 3.064}, "sites": [["Ag", "4g", 0.0433, 0.3444, 0], ["Ni", "2b", 0, 0, 0.5], ["F", "4g", 0.1891, 0.0647, 0], ["F", "4h", 0.1548, 0.8177, 0.5]], "relaxed_in": "r²SCAN+U (U = 2.4 eV on Ni)", "starting_structure": "a calculated one from the Alexandria database"}, "values": {"refractive_index_at_long_wavelengths": 1.76, "electronic_permittivity": 3.09, "refractive_index_at_589_nm": 1.79, "refractive_index_at_589_nm_by_polarisation": {"along a": 1.77, "along b": 1.8, "along c": 1.8}, "birefringence_at_long_wavelengths": 0.031, "birefringence_at_589_nm": 0.03, "abbe_number": 29, "onset_of_direct_absorption_at_1_per_μm_eV": 3.67, "onset_above_band_gap_eV": 0.98, "onset_of_direct_absorption_at_10_per_μm_eV": 4.69, "direct_absorption_at_589_nm_per_μm": 0, "efficiency_of_an_ideal_solar_cell_0.5_μm_thick_by_direct_absorption_percent": 0.8}, "ground_state": {"method": "r²SCAN+U", "program": "dft", "energy_above_hull_meV_per_atom": 1, "magnetic_order": "antiferromagnetic", "kind_of_order_is_decided_in_this_method": false}, "notes_on_the_results": {"notes": ["Every transition is moved up by 1.36 eV, which makes the least direct gap 2.86 eV, as in HSE06. The band gap in HSE06 is 2.69 eV, and without phonons nothing is absorbed between the two.", "The transition across r²SCAN+U's least direct gap, at Γ, is forbidden or nearly so: its Kane energy 2|p|²/m is under 0.01 eV. The first transition at that point whose mean Kane energy is 1 eV or more lies 2.72 eV higher.", "Direct absorption that is under 1 per μm, but can still matter in a thick piece, begins at the least direct gap of 2.86 eV.", "Some polarisation reaches 1 per μm at 3.60 eV, and at 3.73 eV all of them do, a spread of 0.12 eV. By axis, it is first reached at 3.73 eV along a, 3.60 eV along b and 3.63 eV along c.", "Up to 10 eV, the mean ε₂, smoothed, has peaks of 1.7 at 6.3 eV and 2.4 at 9.7 eV.", "Sunlight (AM1.5G) offers 4.1 mA/cm² above the band gap of 2.69 eV, of which a film 500 nm thick on a mirror, with no reflection at its front, absorbs 0.4 by direct transitions. With only the radiative loss of a perfect absorber with that gap, a film's efficiency would be 0.8%.", "The remaining notes are on the crystal's structure and ground state.", "The magnetic order is undecided, since the lowest states are too close to rank with confidence."]}, "run_times": {"this_property": ["HSE06 single point (14 atoms, 48 k-points, spin-polarised): 47 s on 16 vCPUs (AMD EPYC).", "r²SCAN+U single point with independent-particle optics, 2 runs (14 atoms, 216 k-points, spin-polarised): 33 s (1 k-point for the optics, 30 empty bands) and 10 min (51 empty bands) on 16 vCPUs (AMD EPYC).", "Together these used 3.2 vCPU-hours."]}}